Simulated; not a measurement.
{"formula": "Sr2PtAu3In4", "space_group": "P-4m2", "property": "orbital make-up of the electronic states", "method": {"name": "r²SCAN, with Löwdin's projections of the states", "program": "our DFT code", "known_error": "In our tests on 61 crystals, our DFT code and VASP agreed within 0.05 eV on a centre and 1 point on a share nine times in ten, but another choice of orbitals often changes a share by 10 to 60% of itself, and typically moves a centre by 0.1 eV, or by 0.3 for an early metal's d and 0.7 for a metal's p."}, "notes": ["Our DFT code projects the states on free atoms' orbitals, made orthogonal by Löwdin's method, and our own script averages over energy, so counts and shares are approximate.", "A shell's centre is the mean energy of the middle 80% of its filled states, over all its element's atoms, and its marks are the means around their 10% and 90% points. Its count includes its share of the bonds, so a formally empty shell has one too.", "Energies are from the Fermi level, and states are counted down to −12 eV, or −17 for In 5s and In 5p. A shell may have gaps between its marks, so its centre is a mean and needn't be a level. Weight in a distant band can pull a mark far out, and the centre too.", "Densities of states are of both spins, and are converged to about 5%, except beside narrow peaks and in dips. Those at the Fermi level are averaged over about 0.1 eV, so beside a steep edge they take in its tail.", "The rest of the states lies in shells that aren't named, such as most elements' outer s, or in no orbital, as between the atoms. Most metals' empty p shells aren't projected on, so their neighbours' counts and shares take in part of that weight.", "The empty d shell of Sr is projected on for the shares, and not for the counts.", "The d shell of Sr is wide enough to take in part of the neighbours' states, so its weight at the Fermi level can be too high.", "These states are calculated without spin–orbit coupling, which would split Au 5d, In 5p and Pt 5d."], "values": {"filled_shells": {"Pt 5d": {"electrons_per_atom": 9.2, "centre_eV": -2.89, "lower_mark_eV": -4.1, "upper_mark_eV": -1.7}, "Au 5d": {"electrons_per_atom": 9.6, "centre_eV": -4.89, "lower_mark_eV": -5.7, "upper_mark_eV": -3.9}, "In 5s": {"electrons_per_atom": 1.4, "centre_eV": -5.65, "lower_mark_eV": -8.2, "upper_mark_eV": -1.3}, "In 5p": {"electrons_per_atom": 2.4, "centre_eV": -2.87, "lower_mark_eV": -6.3, "upper_mark_eV": -0.3}}, "states_at_the_fermi_level_per_eV_per_atom": 0.46, "mean_states_per_eV_per_atom_in_ranges_from_the_fermi_level": {"−1.5 to 0 eV": 0.44, "−0.3 to 0 eV": 0.47, "0 to 0.3 eV": 0.44, "0 to 1.5 eV": 0.39}, "shares_at_the_fermi_level_percent": {"In 5p": 50, "Sr 4d": 22, "Pt 5d": 6, "Au 5d": 6, "In 5s": 5, "the rest": 11}, "states_at_the_fermi_level_per_eV_per_atom_of_its_element": {"Sr 4d": 0.5, "Pt 5d": 0.27, "Au 5d": 0.086, "In 5s": 0.062, "In 5p": 0.58}}, "structure": {"cell": {"a": 4.719, "c": 11.083}, "sites": [["Sr", "2g", 0, 0.5, 0.2366], ["Pt", "1a", 0, 0, 0], ["Au", "1b", 0.5, 0.5, 0], ["Au", "2g", 0, 0.5, 0.6367], ["In", "1c", 0.5, 0.5, 0.5], ["In", "1d", 0, 0, 0.5], ["In", "2g", 0, 0.5, 0.8812]], "relaxed_in": "r²SCAN", "starting_structure": "a calculated one from the Alexandria database"}, "ground_state": {"method": "r²SCAN", "program": "our DFT code", "energy_above_hull_meV_per_atom": 41, "magnetic_order": "none"}, "notes_on_the_results": {"notes": ["Within 1.5 eV of the Fermi level the density of states, per eV and atom and averaged over about 0.1 eV, is highest (0.49) at −0.25 eV. Within 1.5 eV of the Fermi level it is lowest (0.30) at the lower end of that range."]}, "run_times": {"this_property": ["Our DFT code, r²SCAN single point with density of states, 2 runs (10 atoms, 256 k-points, 1,176-point k-mesh for the density of states): 38 to 44 s each on 16 vCPUs (AMD EPYC).", "Of these, the runs added for the analysis of the shells (methods run: r²SCAN) used 10 vCPU-minutes.", "Of these, the runs added for the analysis of the Fermi level (methods run: r²SCAN) used 12 vCPU-minutes.", "A calculation may also rest on runs that weren't added for it."]}}